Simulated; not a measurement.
{"material": "A free film of rock salt (Fm-3m) ZnO with (110) faces, 10 layers of cations thick, at its crystal's own lattice, bare", "series": ["A free film of a compound in the phase rock salt (Fm-3m) with (110) faces, 10 layers of cations thick, at its crystal's own lattice, bare. What changes is the compound.", "A free film of ZnO, about 1.5 nm thick, at its crystal's own lattice, bare. What changes is the phase and its face.", "A free film of rock salt (Fm-3m) ZnO with (110) faces, at its crystal's own lattice, bare. What changes is the thickness."], "method": "Plane-wave PAW DFT in VASP 6.6.1, with static nuclei and a 600 eV cutoff, on a neutral periodic film of Zn10O10 with 14 Å of vacuum and a dipole correction. It was cut from the crystal's r²SCAN+rVV10 structure (indexed on a cell of 4.259, 4.259 and 4.259 Å at 90.0°, 90.0° and 90.0°), with a face of 3.012 × 4.259 Å at 90.0°. Energies are on a 3×4 k-mesh that is shifted off Γ. Levels are on a 6×4 one with Γ, which can miss a band's edge, and so are HSE06's energies, as differences from r²SCAN+rVV10's. One-shot HSE06 is HSE06's energy and levels on r²SCAN+rVV10's orbitals, without self-consistency. There is no vibrational energy, substrate or electrode. The learned potential PET-MAD, with an electrostatic term of ours, relaxed 129 arrangements of a face on 1 cut between the layers of cations, with the inside held, and then 28 whole films. With its steps, r²SCAN+rVV10 relaxed 1 structure. No larger cell was searched, and no other phase unless the film fell into it. Every atom was free, with no symmetry. The other functionals' values are single points on that structure and on its crystal's. By our own marks, a film keeps its phase if at most a twentieth of its middle layers' bonds break, as few are new, and as vectors they lie within 0.35 Å of the crystal's on average. A bond that moves by over 1.2 Å counts as broken.", "known_errors": ["r²SCAN+rVV10's bare surface energies, as means over Wulff shapes, against 17 measured on oxides, nearly all by calorimetry on powders: 28% off on average (our mark is 25%), and 7 are too large in size; the changes between them are 79% off (mark 50%), and 37 of 49 go the right way. This missed our marks. The measurements disagree too: monoclinic ZrO2 has 3.45 J/m² by its heat of solution (Radha et al., 2009), and 1.93 by that of adsorbing water (Drazin and Castro, 2015).", "r²SCAN+rVV10's shifts of the outer atoms, against 18 from diffraction on TiO2, Al2O3, MgO and ZnO: 64% off on average (our mark is 40%), and 12 are too large in size; 16 of 18 have the right sign. This missed our marks.", "The crystals' ionisation energies in HSE06, one-shot or self-consistent, against 9 from photoemission on oxides and GaN: 7% off on average (our mark is 10%), and 3 are too large in size; the changes between them are 71% off (mark 50%), and 24 of 27 go the right way. This missed our marks.", "A search with twice the effort, from another seed, found a lower form, by over 0.02 J/m², in 0 of 40 bare films that keep their phase. The largest gain was 0.00 J/m², or 0% of their mean surface energy.", "The records give the forms so found, but a film with no such start may have missed as much.", "In PBEsol, Quantum ESPRESSO's energies for each area differ from VASP's by 1.1% on average, in 82 of our bare films.", "On average over the 27 of our bare ZnO films that had both, one-shot HSE06 differs from self-consistent HSE06 by 0.4% in the energy for each area, +0.32 eV (+5.0%) in the ionisation energy and +0.09 eV (+3.4%) in the gap."], "thickness_at_the_crystal's_density_nm": 1.51, "r²SCAN+rVV10_phase": "Of the 36 bonds that its middle has as cut, it has broken 0, and it has made 0 new. As vectors they lie 0.03 Å from the crystal's. The coordination there is 6.0. So it keeps its phase.", "energies": {"about": "The film's energy over that of its crystal, for the area of its two faces, so it's their mean.", "surface_energy_J_per_m2": {"r²SCAN+rVV10": 2.019, "r²SCAN": 1.758, "PBEsol": 1.609, "LDA": 1.827, "one-shot HSE06": 1.634, "spread_as_percent_of_the_main_value": 20}, "the_compound's_usual_phase": "wurtzite (P6₃mc)", "the_film's_energy_over_that_phase's_crystal_meV_per_cation": {"r²SCAN+rVV10": 471.3, "r²SCAN": 484.9, "PBEsol": 484.1, "LDA": 509.3, "one-shot HSE06": 518.3}, "its_own_crystal's_part_of_that_meV_per_cation": {"r²SCAN+rVV10": 148.0, "r²SCAN": 203.3, "PBEsol": 226.5, "LDA": 216.6, "one-shot HSE06": 256.7}}, "r²SCAN+rVV10_stress": {"about": "The film's stress beyond its crystal's, as the mean of its two faces. It's positive where a face would shrink, and x is along the cell's first axis.", "surface_stress_N_per_m": {"xx": -2.49, "yy": 6.83, "xy": 0.01}}, "levels_eV": {"the_top's_vacuum_over_the_bottom's": {"r²SCAN+rVV10": 0.0, "r²SCAN": 0.0, "PBEsol": 0.0, "LDA": 0.0}, "about_the_edges": "Against the vacuum beside each face. The film's own edges are its last filled and first empty levels, wherever in the film they lie. The crystal's edges are those of the bulk, placed by the mean potential at the middle layers' cations, so they leave out surface states and confinement.", "the_film's_own_edges": {"r²SCAN+rVV10": {"top": {"ionisation_energy": 5.3, "electron_affinity": 4.73}, "bottom": {"ionisation_energy": 5.3, "electron_affinity": 4.73}, "gap": 0.57}, "one-shot HSE06": {"top": {"ionisation_energy": 6.29, "electron_affinity": 4.48}, "bottom": {"ionisation_energy": 6.29, "electron_affinity": 4.48}, "gap": 1.81}}, "the_crystal's_edges": {"r²SCAN+rVV10": {"top": {"ionisation_energy": 5.61, "electron_affinity": 4.05}, "bottom": {"ionisation_energy": 5.61, "electron_affinity": 4.05}, "gap": 1.56}, "one-shot HSE06": {"top": {"ionisation_energy": 6.62, "electron_affinity": 3.84}, "bottom": {"ionisation_energy": 6.62, "electron_affinity": 3.85}, "gap": 2.78}}}, "r²SCAN+rVV10_structure": {"about": "Coordinations are Hoppe's effective ones, with their weighted bond lengths. An anion's charge is Bader's, with its hydrogens'. A face's anions are those down to 1.2 Å under its outer layer of cations.", "space_group_within_0.05_A": "Pmmn", "its_cut_leaves_two_like_faces": true, "the_crystal": {"coordination": 6.0, "bond_A": 2.13, "bader_charge_e": 1.32, "anions": ["1 O on 6 cations at 2.13 Å, -1.32 e"]}, "layers_of_cations_from_the_top": {"coordination": [3.9, 5.8, 6.0, 6.0, 6.0, 6.0, 6.0, 6.0, 5.8, 3.9], "bond_A": [2.072, 2.105, 2.132, 2.127, 2.129, 2.129, 2.127, 2.132, 2.105, 2.072], "bader_charge_e": [1.23, 1.3, 1.32, 1.32, 1.32, 1.32, 1.32, 1.32, 1.3, 1.23]}, "spacings_between_them_A": [1.289, 1.638, 1.447, 1.539, 1.479, 1.539, 1.447, 1.638, 1.289], "their_changes_from_the_crystal's_percent": [-14.4, 8.8, -3.9, 2.2, -1.8, 2.2, -3.9, 8.8, -14.4], "each_face's_anions_and_any_foreign_ones_inside": {"top": ["1 O on 4 cations at 2.08 Å, -1.23 e"], "bottom": ["1 O on 4 cations at 2.08 Å, -1.23 e"]}, "cell_A": [[3.012, 0.0, 0.0], [0.0, 4.259, 0.0], [0.0, 0.0, 27.4]], "fractional_positions": {"O": "0.4972 0.9969 0.7452; 0.9974 0.4969 0.6932; 0.4969 0.9970 0.6369; 0.9970 0.4971 0.5825; 0.4969 0.9971 0.5274; 0.9967 0.4971 0.4726; 0.4964 0.9970 0.4175; 0.9960 0.4969 0.3631; 0.4956 0.9968 0.3068; 0.9952 0.4968 0.2548", "Zn": "0.4976 0.4959 0.7428; 0.9973 0.9963 0.6958; 0.4975 0.4967 0.6360; 0.9973 0.9967 0.5832; 0.4973 0.4968 0.5270; 0.9971 0.9968 0.4730; 0.4966 0.4967 0.4168; 0.9965 0.9966 0.3640; 0.4953 0.4963 0.3042; 0.9957 0.9958 0.2572"}}, "run_times": ["a crystal's r²SCAN+rVV10 relaxation in VASP, with steps from PET-MAD, 2 runs (2 to 4 atoms): 198 to 283 s each on 8 vCPUs (AMD EPYC).", "a search of the faces with the learned potential PET-MAD, 2 runs (20 atoms): 39 to 59 s each on 16 vCPUs (AMD EPYC, Intel Xeon).", "a film's r²SCAN+rVV10 relaxation in VASP, with steps from PET-MAD (20 atoms): 386 s on 16 vCPUs (Intel Xeon).", "a film's single points in VASP, in r²SCAN+rVV10, r²SCAN, PBEsol and the LDA, with Bader's charges by critic2 (20 atoms): 539 s on 16 vCPUs (AMD EPYC).", "a film's one-shot HSE06 single point in VASP, after one in r²SCAN+rVV10 (20 atoms): 597 s on 16 vCPUs (AMD EPYC).", "a crystal's single points in VASP, in r²SCAN+rVV10, r²SCAN, PBEsol and the LDA, with Bader's charges by critic2, 3 runs (2 to 4 atoms): 131 to 258 s each on 8 vCPUs (AMD EPYC).", "a crystal's one-shot HSE06 single point in VASP, after one in r²SCAN+rVV10, 3 runs (2 to 4 atoms): 216 to 370 s each on 8 vCPUs (AMD EPYC, Intel Xeon)."]}